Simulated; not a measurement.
{"formula": "K2U2ZrSe6", "space_group": "C2/m", "property": "magnetic ground state among collinear orders", "method": {"name": "r²SCAN+rVV10", "program": "dft", "known_error": "On compounds of Ce, Yb and the actinides in our tests, it told rightly whether a magnet has a net moment or is an antiferromagnet in 29 of 41, and gave moments to 30 of 43 that have no magnetic order. Its competing phases and elements may have used any of our builds. Put on one zero, their energies agreed within 0.13 meV per atom in nine of ten, but about one magnetic run in fifty ended in another state."}, "notes": ["The moments are spins alone, and a site's is that within a sphere whose radius is about 0.4 of its atom's shortest bond.", "A label such as Se1 counts that element's sites, in the structure's order.", "The values with spin–orbit coupling rest on a further run, with no atom moved and the spins started along c. All the others leave it out. A small change in an actinide's spin doesn't show that the coupling matters little.", "The polarisation is averaged over about 0.1 eV.", "A partly filled 5f shell has several states in r²SCAN, and a calculation can end in one that is up to 0.1 eV per atom above the lowest, with another gap and another ranking of the magnetic orders.", "The moments on uranium are the spins alone, without the orbital moment, which opposes the spin and is usually as large or larger. The real moments on uranium, and their order, may be quite different, or they may vanish.", "r²SCAN+rVV10 can give a metal moments that are too large, or that the real one lacks, and can choose the wrong order."], "caution": "Some of these results are doubtful; see the notes after them.", "structure": {"cell": {"a": 7.144, "b": 12.231, "c": 8.086, "beta": 107.42}, "sites": [["K", "4g", 0, 0.1709, 0], ["U", "4h", 0, 0.3335, 0.5], ["Zr", "2c", 0, 0, 0.5], ["Se", "4i", 0.2434, 0, 0.2946], ["Se", "8j", 0.229, 0.1571, 0.7064]], "relaxed_in": "r²SCAN+rVV10", "starting_structure": "a calculated one from the Alexandria database"}, "values": {"magnetic_order": "ferromagnetic", "kind_of_order_is_decided_in_this_method": false, "net_moment_μB_per_formula_unit": 6.0, "magnetisation_T": 0.21, "site_moments_μB": {"U": 2.51, "Zr": 0.25, "Se1": -0.03, "Se2": -0.03}, "spin_polarisation_at_fermi_level_percent": 100, "whole_band_gap_of_the_insulating_spin_eV": 2.28, "with_spin_orbit": {"sizes_of_spin_moments_μB": {"U": 2.35, "Zr": 0.28}, "net_spin_moment_μB_per_formula_unit": 5.78}, "without_it_on_the_same_k_points": {"sizes_of_spin_moments_μB": {"U": 2.51, "Zr": 0.25}, "net_spin_moment_μB_per_formula_unit": 6.0}, "list_of_orders_from_another_structure_or_filling": [{"order": "spins opposed in none of the U–U pairs at 4.08 Å, half at 4.12 Å and half at 8.05 Å", "energy_meV_per_magnetic_atom": -4.9}, {"order": "spins opposed in half of the U–U pairs at 4.08 Å, 1/4 at 4.12 Å and 1/4 at 8.05 Å", "energy_meV_per_magnetic_atom": -3.6}, {"order": "parallel spins", "energy_meV_per_magnetic_atom": 0}, {"order": "spins opposed in none of the U–U pairs at 4.08 Å, none at 4.12 Å and all at 8.05 Å", "energy_meV_per_magnetic_atom": 0.7}, {"order": "spins opposed in all of the U–U pairs at 4.08 Å, half at 4.12 Å and half at 8.05 Å", "energy_meV_per_magnetic_atom": 7.6}]}, "ground_state": {"method": "r²SCAN+rVV10", "program": "dft", "energy_above_hull_meV_per_atom": 18}, "notes_on_the_results": {"notes": ["By their coarse meshes of k-points, the list's energies can be several meV off.", "The runs in the list of orders had another structure, spin state or filling of the orbitals than the ground state, so their energies don't measure the coupling of its spins.", "The magnetic order is undecided, since an order that lay near or below parallel spins in rougher runs has no final run on this structure. The values are for the lowest that has one.", "This is the lowest state found from 12 collinear starts. The list's distances and energies, per U, are from rougher runs with fewer k-points, on the structure to which parallel spins first relaxed. With the two compared states relaxed and with the full k-points, the best other state lies 22 meV per U higher. The list leaves out further states, from +22 up.", "Parallel spins gain 29 meV per U by a distortion that changes the crystal's symmetry, to which an opposed order led. Much of that gain may come from another filling of the f orbitals, and not from the atoms' moves.", "Another order, which lay 3.6 meV per U below parallel spins in the rougher runs, has no final run on this state's structure. So their lead may be smaller.", "It is a half-metal, with its gap in the minority spin. r²SCAN puts the filled 5f levels of uranium too high and the empty ones too low, which can close a gap, and then makes its magnetic order and spin polarisation unreliable.", "The ground state's bands, in r²SCAN+rVV10, touch or overlap only slightly, and that functional can close a real gap.", "Spin–orbit coupling takes the ground state's density of states at the Fermi level from 0.10 to 0.13 per eV per atom."]}}